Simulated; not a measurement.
{"formula": "AgInZrS4", "space_group": "Imma", "property": "Seebeck coefficient against doping and temperature", "of": {"carriers": "holes"}, "method": {"name": "Boltzmann equation at a constant relaxation time, on r²SCAN's bands with spin–orbit coupling", "program": "The DFT code and BoltzTraP2 26.3.1", "known_error": "In our tests on 18 doped crystals with gaps under 1 eV in r²SCAN, it missed 76 measured coefficients by 24 μV/K in the median, and nine in ten by under 100."}, "notes": ["BoltzTraP2 interpolated the bands from 268 k-points that symmetry leaves distinct, and misses further points near the edges by about 3 meV.", "Each mass is that of one parabolic band with as many holes and the same conductivity or Seebeck coefficient. Those are of the holes alone, and count the undoped crystal's own among them.", "The values without an axis are for grains of all orientations side by side.", "While one sign of carrier conducts, the coefficient depends on how the relaxation time changes with energy, and not on its length. The second set of values has scattering in proportion to the density of states, which in doped crystals missed measurements by more, nearly always falling short, and sometimes had the wrong sign.", "Doping only moves the Fermi level in the static crystal's bands, which is crude at 10²¹ per cm³. Phonon drag and polarons are left out, and whether the crystal can be so doped or so heated isn't calculated.", "The remaining notes are on the crystal's structure and ground state.", "r²SCAN puts Cu's and Ag's filled d levels too high, so such a compound's gap is typically 0.6 to 1.1 eV too narrow, and can close."], "caution": "Some of these results are doubtful; see the notes after them.", "structure": {"cell": {"a": 7.541, "b": 7.606, "c": 11.089}, "sites": [["Ag", "4e", 0, 0.25, 0.621], ["In", "4a", 0, 0, 0], ["Zr", "4c", 0.25, 0.25, 0.25], ["S", "8h", 0, 0.0195, 0.2469], ["S", "8i", 0.2334, 0.25, 0.0151]], "relaxed_in": "r²SCAN", "starting_structure": "a calculated one from the Alexandria database"}, "values": {"net_doping_per_cm3": [1e+18, 1e+19, 1e+20, 1e+21], "seebeck_coefficient_microvolt_per_K": {"300 K": [596, 403, 237, 97], "600 K": [724, 527, 332, 150], "900 K": [341, 565, 376, 184]}, "seebeck_coefficient_with_scattering_by_density_of_states_microvolt_per_K": {"300 K": [434, 242, 95, 49], "600 K": [593, 402, 218, 89], "900 K": [-392, 397, 292, 127]}, "seebeck_coefficient_by_axis_microvolt_per_K": {"a": {"300 K": [565, 375, 227, 111], "600 K": [729, 531, 339, 158], "900 K": [495, 573, 380, 187]}, "b": {"300 K": [660, 462, 267, 87], "600 K": [729, 531, 333, 140], "900 K": [237, 559, 373, 178]}, "c": {"300 K": [596, 400, 221, 82], "600 K": [711, 514, 319, 143], "900 K": [228, 557, 372, 185]}}, "conductivity_over_relaxation_time_1e18_per_ohm_m_s": {"300 K": [0.03, 0.29, 2.7, 24], "600 K": [0.023, 0.23, 2.3, 20], "900 K": [0.033, 0.19, 1.9, 17]}, "conductivity_over_relaxation_time_by_axis_1e18_per_ohm_m_s": {"a": {"300 K": [0.045, 0.43, 3.6, 33], "600 K": [0.032, 0.32, 3.2, 29], "900 K": [0.04, 0.27, 2.7, 25]}, "b": {"300 K": [0.021, 0.21, 2.3, 23], "600 K": [0.021, 0.21, 2.1, 18], "900 K": [0.032, 0.17, 1.7, 15]}, "c": {"300 K": [0.024, 0.24, 2.2, 16], "600 K": [0.017, 0.17, 1.7, 14], "900 K": [0.025, 0.13, 1.3, 12]}}, "undoped_seebeck_coefficient_microvolt_per_K": {"600 K": -251, "900 K": -167}, "undoped_seebeck_coefficient_with_scattering_by_density_of_states_microvolt_per_K": {"600 K": -726, "900 K": -485}, "undoped_seebeck_coefficient_by_axis_microvolt_per_K": {"a": {"600 K": 39, "900 K": 30}, "b": {"600 K": -400, "900 K": -254}, "c": {"600 K": -362, "900 K": -272}}, "undoped_conductivity_over_relaxation_time_1e18_per_ohm_m_s": {"600 K": 0.00089, "900 K": 0.032}, "undoped_conductivity_over_relaxation_time_by_axis_1e18_per_ohm_m_s": {"a": {"600 K": 0.00084, "900 K": 0.031}, "b": {"600 K": 0.001, "900 K": 0.036}, "c": {"600 K": 0.00077, "900 K": 0.028}}, "undoped_carriers_of_each_sign_per_cm3": {"600 K": 1.2e+16, "900 K": 5.2e+17}, "fermi_level_below_the_valence_band_top_eV": {"300 K": [-0.1, -0.04, 0.03, 0.13], "600 K": [-0.28, -0.16, -0.04, 0.11], "900 K": [-0.48, -0.32, -0.13, 0.07]}, "conductivity_mass_in_electron_masses": {"300 K": [0.94, 0.96, 1.0, 1.2], "600 K": [1.2, 1.2, 1.2, 1.4], "900 K": [1.5, 1.5, 1.5, 1.6]}, "seebeck_mass_in_electron_masses": {"300 K": [2.2, 2.3, 2.8, 3.5], "600 K": [3.0, 3.0, 3.1, 3.0], "900 K": [2.9, 2.9, 2.9, 2.8]}, "highest_power_factor_over_relaxation_time_1e10_W_per_m_K2_s": {"300 K": 25, "600 K": 46, "900 K": 58}, "doping_at_that_power_factor_per_cm3": {"300 K": 6e+20, "600 K": 8e+20, "900 K": 1e+21}, "seebeck_coefficient_at_that_power_factor_microvolt_per_K": {"300 K": 127, "600 K": 170, "900 K": 184}, "gap_of_these_bands_eV": 0.9}, "ground_state": {"method": "r²SCAN", "program": "dft", "energy_above_hull_meV_per_atom": 17, "magnetic_order": "none"}, "notes_on_the_results": {"notes": ["The undoped crystal's own electrons and holes change the coefficient by 10 μV/K or more up to 10¹⁸ per cm³ at 900 K, and the second set's often at heavier doping and lower temperature too. Those values hang on the gap, and on giving electrons and holes the same relaxation time. r²SCAN usually makes a gap too narrow. HSE06 gives these bands a gap of 1.45 eV.", "The bands have a gap of 0.90 eV, against a gap of 0.91 eV without spin–orbit coupling.", "Within 0.3 eV of their top, the valence bands have maxima at Γ (one valley), at Γ (one valley, 0.11 eV lower), at the zone-boundary point k = (0, 0, 1) (one valley, 0.12 eV lower) and at a point near k = (0.6, 0.33, 0.01) (4 valleys, 0.24 eV lower). Here k is in the reciprocal axes of the conventional cell. Valleys with a barrier of under 15 meV between them count as one.", "The undoped values hang on the gap, and the coefficient above all on the assumption that electrons and holes have the same relaxation time. At 600 K they hold only for a perfect crystal, since a real one's defects can outnumber so few carriers. At 300 K the gap is too wide for the sums to give them.", "The highest power factor is sought among the dopings of 10¹⁷ to 10²¹ per cm³ that give the coefficient the carriers' own sign, and leave the Fermi level within 0.5 eV of the gap. At 900 K it is still rising at one of those limits."]}, "run_times": {"this_property": ["r²SCAN+SOC single point with band energies, 3 runs (14 atoms, 72 k-points): from 19 s (bands at 27 k-points) to 99 s (bands at 155 k-points) on 16 vCPUs (Intel Xeon), summing to 3.2 min.", "BoltzTraP2, band interpolation and Boltzmann transport (14 atoms, 12 bands, 268 irreducible k-points): 4 s on 4 vCPUs (AMD EPYC).", "BoltzTraP2, band interpolation and search for valleys (14 atoms, 12 bands, 268 irreducible k-points): 3 s on 4 vCPUs (AMD EPYC).", "Together these used 51 vCPU-minutes."]}}